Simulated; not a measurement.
{"material": "amorphous Al₀.₈Si₀.₂N₁.₀₇ on monolayer WSe₂", "family": "amorphous insulators on monolayer channels", "design": {"channel": "WSe2", "host": "Al", "guest": "Si", "share": 0.2, "nitrogen": 1}, "what": "one periodic stack of amorphous Al₀.₈Si₀.₂N₁.₀₇ and monolayer WSe₂, with two interfaces", "formula": "Al64W12H8N88Se24Si16", "method": "A stack is periodic, with one perfect trigonal prismatic sheet of 12 formula units between the two faces of a film of the insulator. The film was melted and quenched alone by the learned potential PET-MAD, with every mass set to 25 u, and four hydrogens on each face, which extra anions balance (two H₂O in an oxide). Restraints kept it within 21 Å, the anions apart, and each hydrogen on an anion near its face. That potential, with D3's dispersion, laid the sheet on the film and set the stack's height. Then r²SCAN+rVV10 relaxed its atoms for up to about eight steps at Γ, and r²SCAN at one other k-point lined up the sheet and the film's middle by the potentials at their atoms. The insulator's edges are medians over 6 cells of the glass alone, which PET-MAD quenched and r²SCAN relaxed. They are from PBE0 with 1/ε∞ of exact exchange, in one snapshot of PET-MAD's zero-point and 300 K vibrations. The sheet is cut from the 2H crystal, as r²SCAN+rVV10 relaxes that. Its edges are the free sheet's in HSE06, each moved as spin–orbit coupling moves r²SCAN's. The code is our DFT code, but for the crystal, the spin–orbit shifts and the glass's ε∞, which are VASP's.", "check_against_measurements": {"summary": "This method failed its check, against 20 barriers for holes by photoemission on MoS₂ and WS₂ of one or more layers. A change of insulator was 1.31 eV off (root mean square), where 0.5 was allowed and predicting no change gives 1.28. The values were 1.0 eV off, and the worst, one each of TiO₂ and ZnO, 2.5 eV. Three changes of channel on silica were 0.95 eV off, against 0.57. Six conduction edges by internal photoemission were from 0.4 eV too low to 1.4 eV too high. These figures are from before hydrogen was tethered to the anions in the melt. The channel's gap, which the barrier for electrons subtracts, is unchecked, as are the density, the permittivity and the bonds.", "properties": {}}, "caveats": ["The barriers rest on the dipoles of the film's faces, which the potential and the assumed amount of hydrogen set, and the standard errors leave that out. The potential feels no long-range field, and nothing keeps a film unpolarised. So a stack's barriers are for the film's middle, between faces whose own can differ by 2 eV. An insulator that is grown on a sheet may meet it quite differently, and its screening of the sheet's gap isn't included.", "A stack has a gap if r²SCAN gives it over 0.3 eV at its one k-point. The others are averaged in, and the mean is unsound if they are the majority.", "By our own rule, a cell is partly crystallised if its cations' strongest Bragg peak is over half a perfect crystal's. Glassy ones have 0.15 to 0.4 of it, and some lie between.", "The hybrid's gaps of these glasses can miss those of real films by about 2 eV either way. Silica's is 9.9 eV against a measured 8.9 (Afanas'ev and Stesmans, 2000).", "The quick quench leaves defects in some films, such as molecules of water, or silicon with under four anions."], "this_stack": {"electron_barrier_ev": 0.78, "hole_barrier_ev": 1.64, "r2scan_gap_at_one_k_point_ev": 1.216}, "mean_of_all_stacks": {"electron_barrier_ev": 1.267, "hole_barrier_ev": 1.153, "percent_with_a_gap": 100.0}, "partly_crystallised": false, "strongest_bragg_peak_of_the_cations": 0.469, "closest_pair_across_without_hydrogen": {"atoms": "Se–N", "angstrom": 2.56}, "hydrogens_on_no_anion": 0, "oxygens_with_two_or_more_hydrogens": 0, "silicons_with_under_four_anions": 0, "quench_ps": 14.7, "structure_from_learned_potential": {"lattice_angstrom": [[11.424, 0.0, 0.0], [-5.712, 9.894, 0.0], [0.0, 0.0, 24.834]], "sites_fractional": [["W", 0.1732, 0.6556, 0.0792], ["Se", 0.8409, 0.3205, 0.015], ["Se", 0.8413, 0.3234, 0.1465], ["W", 0.3391, 0.989, 0.0795], ["Se", 0.0062, 0.6553, 0.0129], ["Se", 0.0069, 0.656, 0.1463], ["W", 0.1728, 0.1555, 0.0799], ["Se", 0.8399, 0.8214, 0.0119], ["Se", 0.8397, 0.8192, 0.1474], ["W", 0.3378, 0.4874, 0.0793], ["Se", 0.008, 0.1557, 0.0122], ["Se", 0.0087, 0.1558, 0.1481], ["W", 0.4977, 0.8145, 0.0789], ["Se", 0.1715, 0.4877, 0.0121], ["Se", 0.173, 0.4894, 0.147], ["W", 0.5061, 0.3217, 0.0797], ["Se", 0.1728, 0.9889, 0.0126], ["Se", 0.1726, 0.989, 0.1468], ["W", 0.673, 0.6549, 0.0792], ["Se", 0.3394, 0.3214, 0.0125], ["Se", 0.3398, 0.3226, 0.1468], ["W", 0.8478, 0.988, 0.0801], ["Se", 0.504, 0.6522, 0.0121], ["Se", 0.5044, 0.6519, 0.146], ["W", 0.6696, 0.1592, 0.0807], ["Se", 0.3374, 0.8218, 0.0113], ["Se", 0.3371, 0.8218, 0.1468], ["W", 0.8397, 0.4895, 0.0798], ["Se", 0.5056, 0.1554, 0.0121], ["Se", 0.5031, 0.1556, 0.1478], ["W", 0.006, 0.8224, 0.0796], ["Se", 0.6726, 0.4879, 0.0123], ["Se", 0.6733, 0.489, 0.1463], ["W", 0.0086, 0.3212, 0.0804], ["Se", 0.6734, 0.9876, 0.0164], ["Se", 0.6718, 0.9841, 0.1402], ["Al", 0.8601, 0.2497, 0.5027], ["Al", 0.8097, 0.3755, 0.401], ["N", 0.0431, 0.2995, 0.2826], ["N", 0.0149, 0.8626, 0.3786], ["N", 0.8488, 0.2231, 0.5797], ["N", 0.1689, 0.4723, 0.5731], ["Al", 0.4009, 0.6105, 0.8677], ["Si", 0.4247, 0.8304, 0.6018], ["N", 0.2406, 0.7815, 0.3784], ["N", 0.1959, 0.9125, 0.4772], ["N", 0.6035, 0.5235, 0.837], ["N", 0.6551, 0.7566, 0.4917], ["N", 0.8108, 0.3747, 0.2806], ["N", 0.8633, 0.2529, 0.3821], ["N", 0.8929, 0.6867, 0.6694], ["Al", 0.1666, 0.4719, 0.3014], ["Al", 0.1003, 0.1747, 0.4961], ["Al", 0.474, 0.7071, 0.3027], ["N", 0.9832, 0.3001, 0.8558], ["N", 0.1232, 0.6012, 0.669], ["N", 0.5777, 0.7377, 0.8864], ["Al", 0.7418, 0.4873, 0.8565], ["Al", 0.5548, 0.0123, 0.4735], ["Si", 0.2838, 0.6436, 0.6911], ["Al", 0.1172, 0.6005, 0.595], ["N", 0.394, 0.9873, 0.7576], ["N", 0.7342, 0.0703, 0.302], ["Al", 0.4067, 0.3953, 0.2987], ["Al", 0.3444, 0.5231, 0.5993], ["Al", 0.3181, 0.0914, 0.4942], ["N", 0.9659, 0.9931, 0.4988], ["Al", 0.2103, 0.6676, 0.8099], ["Al", 0.0952, 0.175, 0.298], ["Si", 0.0059, 0.1561, 0.7107], ["N", 0.2765, 0.2124, 0.2902], ["N", 0.5651, 0.2964, 0.7336], ["Al", 0.7898, 0.9388, 0.4751], ["Al", 0.7114, 0.6305, 0.2843], ["Al", 0.629, 0.3287, 0.2964], ["N", 0.0224, 0.8655, 0.5834], ["Al", 0.0411, 0.2983, 0.4001], ["Al", 0.5066, 0.1398, 0.3732], ["N", 0.6898, 0.7288, 0.7213], ["N", 0.7038, 0.6235, 0.5814], ["Si", 0.1217, 0.2878, 0.8329], ["N", 0.9551, 0.9901, 0.2926], ["N", 0.7972, 0.371, 0.4784], ["N", 0.9558, 0.566, 0.5703], ["Al", 0.9429, 0.5569, 0.4988], ["N", 0.8892, 0.684, 0.2847], ["Al", 0.2491, 0.7839, 0.4976], ["Al", 0.24, 0.1214, 0.8283], ["Al", 0.0461, 0.2948, 0.5965], ["Al", 0.1206, 0.604, 0.4003], ["N", 0.4762, 0.7025, 0.3798], ["N", 0.4968, 0.1366, 0.2936], ["Al", 0.191, 0.9091, 0.3988], ["N", 0.6463, 0.943, 0.214], ["N", 0.0371, 0.2964, 0.4785], ["N", 0.5765, 0.471, 0.6608], ["N", 0.7937, 0.3719, 0.8914], ["Al", 0.9802, 0.6704, 0.8246], ["N", 0.2753, 0.2203, 0.4721], ["N", 0.6169, 0.9133, 0.7737], ["Si", 0.5794, 0.446, 0.3985], ["Al", 0.0544, 0.4285, 0.707], ["N", 0.8149, 0.8232, 0.8115], ["Si", 0.4719, 0.3521, 0.7045], ["N", 0.3238, 0.0883, 0.3777], ["N", 0.6612, 0.7614, 0.2962], ["N", 0.4171, 0.2341, 0.832], ["Al", 0.3518, 0.5276, 0.4007], ["Si", 0.4364, 0.395, 0.8218], ["N", 0.7002, 0.6199, 0.3946], ["Al", 0.7339, 0.0663, 0.3772], ["N", 0.4146, 0.4044, 0.3796], ["Al", 0.9787, 0.6086, 0.7081], ["N", 0.5805, 0.4368, 0.4729], ["N", 0.4284, 0.8379, 0.2915], ["Al", 0.7116, 0.6412, 0.6665], ["N", 0.2644, 0.792, 0.5753], ["Al", 0.7188, 0.6331, 0.7762], ["Al", 0.7148, 0.7112, 0.8719], ["Al", 0.9803, 0.9914, 0.804], ["N", 0.0925, 0.1717, 0.3803], ["Si", 0.223, 0.9033, 0.7453], ["N", 0.7294, 0.0605, 0.4973], ["N", 0.1204, 0.6083, 0.2807], ["N", 0.6782, 0.0976, 0.6882], ["N", 0.0947, 0.1302, 0.8494], ["Al", 0.169, 0.4753, 0.4981], ["N", 0.1276, 0.1883, 0.5752], ["Si", 0.6346, 0.3272, 0.5002], ["Al", 0.5119, 0.9485, 0.716], ["N", 0.0772, 0.6117, 0.8608], ["N", 0.3497, 0.5236, 0.4767], ["Al", 0.8171, 0.2484, 0.6574], ["N", 0.3311, 0.0978, 0.5745], ["Si", 0.2913, 0.2301, 0.5999], ["Al", 0.5487, 0.8597, 0.8449], ["Al", 0.1996, 0.0865, 0.7002], ["Si", 0.7251, 0.0517, 0.5705], ["Al", 0.0186, 0.8625, 0.5015], ["Al", 0.6608, 0.7595, 0.3757], ["N", 0.302, 0.42, 0.8496], ["N", 0.0271, 0.0389, 0.6733], ["Al", 0.4227, 0.8327, 0.3935], ["Al", 0.8939, 0.6841, 0.3971], ["Si", 0.7375, 0.869, 0.7592], ["N", 0.3689, 0.7414, 0.8434], ["N", 0.407, 0.3963, 0.5721], ["N", 0.8802, 0.0491, 0.7563], ["Al", 0.2118, 0.9142, 0.6024], ["Al", 0.251, 0.794, 0.3013], ["N", 0.9936, 0.2665, 0.6681], ["N", 0.822, 0.5451, 0.7845], ["N", 0.3125, 0.512, 0.6717], ["Si", 0.3171, 0.0873, 0.3018], ["N", 0.4143, 0.4197, 0.7541], ["N", 0.8549, 0.6661, 0.8838], ["Al", 0.4695, 0.7062, 0.4955], ["N", 0.1276, 0.2899, 0.7557], ["N", 0.662, 0.0373, 0.8859], ["Al", 0.272, 0.2184, 0.3942], ["Al", 0.7386, 0.0972, 0.7562], ["N", 0.2282, 0.5596, 0.7548], ["N", 0.1746, 0.478, 0.3786], ["N", 0.3262, 0.2392, 0.6675], ["N", 0.7852, 0.9379, 0.3989], ["Al", 0.7108, 0.6333, 0.4766], ["Al", 0.3982, 0.3949, 0.4951], ["Al", 0.7763, 0.9432, 0.2741], ["N", 0.6312, 0.3314, 0.3773], ["N", 0.9397, 0.5507, 0.3789], ["Al", 0.0064, 0.8688, 0.6642], ["Si", 0.2832, 0.4428, 0.7362], ["N", 0.5599, 0.0225, 0.3979], ["N", 0.4205, 0.83, 0.4728], ["N", 0.7772, 0.9392, 0.5884], ["Al", 0.9387, 0.5592, 0.3017], ["Al", 0.504, 0.1647, 0.7842], ["Al", 0.9861, 0.4475, 0.8823], ["Al", 0.0174, 0.8623, 0.2975], ["Al", 0.9695, 0.0049, 0.5815], ["N", 0.1204, 0.6037, 0.4759], ["Si", 0.5037, 0.1396, 0.5679], ["N", 0.5819, 0.4542, 0.2797], ["Al", 0.9594, 0.9903, 0.3733], ["N", 0.5121, 0.1496, 0.4942], ["N", 0.6994, 0.2118, 0.7961], ["Al", 0.8928, 0.6695, 0.593], ["N", 0.8821, 0.4098, 0.7043], ["Al", 0.56, 0.0094, 0.2755], ["N", 0.5453, 0.0087, 0.5811], ["Al", 0.6585, 0.7624, 0.5682], ["Al", 0.7421, 0.3652, 0.7505], ["N", 0.4079, 0.8041, 0.6707], ["N", 0.1567, 0.006, 0.7717], ["Si", 0.5769, 0.4484, 0.5951], ["Al", 0.7866, 0.2158, 0.8579], ["N", 0.6066, 0.3197, 0.5702], ["Al", 0.8718, 0.2519, 0.3031], ["N", 0.1886, 0.9221, 0.6765], ["N", 0.4702, 0.7118, 0.5749], ["N", 0.1098, 0.7394, 0.7664], ["N", 0.2021, 0.9242, 0.2846], ["N", 0.3496, 0.5246, 0.2805], ["N", 0.8937, 0.6864, 0.4764], ["H", 0.119, 0.6065, 0.2394], ["H", 0.8179, 0.376, 0.2393], ["H", 0.3486, 0.5231, 0.2392], ["H", 0.5706, 0.8445, 0.2107], ["H", 0.7644, 0.3606, 0.9306], ["H", 0.593, 0.0505, 0.9074], ["H", 0.9024, 0.6774, 0.9197], ["H", 0.7017, 0.0033, 0.9146]]}, "structure_after_r2scan": {"lattice_angstrom": [[11.424, 0.0, 0.0], [-5.712, 9.894, 0.0], [0.0, 0.0, 24.834]], "sites_fractional": [["W", 0.2303, 0.6796, 0.0722], ["Se", 0.9035, 0.3483, 0.0058], ["Se", 0.8983, 0.3454, 0.1394], ["W", 0.3966, 0.0119, 0.0726], ["Se", 0.064, 0.6801, 0.0051], ["Se", 0.064, 0.679, 0.1402], ["W", 0.2312, 0.179, 0.0729], ["Se", 0.8969, 0.8454, 0.0061], ["Se", 0.8981, 0.8474, 0.1406], ["W", 0.3973, 0.5112, 0.0737], ["Se", 0.0665, 0.1799, 0.0047], ["Se", 0.0656, 0.1792, 0.1409], ["W", 0.5653, 0.8462, 0.0733], ["Se", 0.2326, 0.5129, 0.0054], ["Se", 0.23, 0.5132, 0.1401], ["W", 0.5625, 0.3452, 0.0735], ["Se", 0.2302, 0.0119, 0.0053], ["Se", 0.231, 0.0125, 0.1404], ["W", 0.7307, 0.6784, 0.0741], ["Se", 0.3973, 0.346, 0.0055], ["Se", 0.3962, 0.3443, 0.1412], ["W", 0.9007, 0.015, 0.0722], ["Se", 0.5641, 0.6776, 0.0071], ["Se", 0.564, 0.6778, 0.1408], ["W", 0.7321, 0.1801, 0.0713], ["Se", 0.399, 0.8461, 0.0051], ["Se", 0.3959, 0.8456, 0.1394], ["W", 0.8982, 0.5135, 0.0728], ["Se", 0.5623, 0.1789, 0.0054], ["Se", 0.5651, 0.1781, 0.1399], ["W", 0.0646, 0.8457, 0.0731], ["Se", 0.7284, 0.5118, 0.0068], ["Se", 0.731, 0.5111, 0.1409], ["W", 0.0666, 0.3451, 0.0729], ["Se", 0.7326, 0.011, 0.0062], ["Se", 0.7351, 0.0173, 0.1384], ["Al", 0.849, 0.2444, 0.5045], ["Al", 0.7983, 0.3705, 0.4024], ["N", 0.0352, 0.2977, 0.2838], ["N", 0.0023, 0.8589, 0.3795], ["N", 0.8386, 0.2186, 0.5817], ["N", 0.1585, 0.4687, 0.5748], ["Al", 0.3882, 0.6039, 0.8678], ["Si", 0.4128, 0.8253, 0.6032], ["N", 0.223, 0.7764, 0.3821], ["N", 0.1841, 0.9094, 0.4793], ["N", 0.5906, 0.5182, 0.8389], ["N", 0.6453, 0.7523, 0.4935], ["N", 0.8014, 0.3704, 0.2804], ["N", 0.8549, 0.251, 0.3835], ["N", 0.8813, 0.684, 0.6708], ["Al", 0.1587, 0.4699, 0.3024], ["Al", 0.0891, 0.1704, 0.498], ["Al", 0.4692, 0.7078, 0.3042], ["N", 0.9689, 0.2918, 0.8569], ["N", 0.1111, 0.5971, 0.6699], ["N", 0.5645, 0.7333, 0.8862], ["Al", 0.7291, 0.4824, 0.8576], ["Al", 0.5434, 0.0072, 0.4739], ["Si", 0.2705, 0.637, 0.6923], ["Al", 0.1061, 0.597, 0.5962], ["N", 0.3816, 0.9805, 0.7587], ["N", 0.7269, 0.0698, 0.3042], ["Al", 0.3973, 0.3923, 0.2991], ["Al", 0.3346, 0.5197, 0.6008], ["Al", 0.3069, 0.0873, 0.4961], ["N", 0.9543, 0.9895, 0.5018], ["Al", 0.194, 0.6579, 0.8105], ["Al", 0.0842, 0.1703, 0.298], ["Si", 0.9947, 0.1514, 0.7126], ["N", 0.2666, 0.2093, 0.2905], ["N", 0.5517, 0.2893, 0.7344], ["Al", 0.7791, 0.9353, 0.4769], ["Al", 0.7019, 0.6249, 0.2859], ["Al", 0.6184, 0.3219, 0.2958], ["N", 0.0117, 0.8611, 0.585], ["Al", 0.0315, 0.2945, 0.401], ["Al", 0.4957, 0.1347, 0.3724], ["N", 0.6752, 0.7231, 0.7224], ["N", 0.6926, 0.6191, 0.5835], ["Si", 0.1092, 0.2802, 0.8348], ["N", 0.9422, 0.9857, 0.2934], ["N", 0.7856, 0.366, 0.4802], ["N", 0.9434, 0.5608, 0.5722], ["Al", 0.9316, 0.5527, 0.5007], ["N", 0.8796, 0.6793, 0.2858], ["Al", 0.2386, 0.7802, 0.4979], ["Al", 0.2276, 0.1154, 0.8302], ["Al", 0.0355, 0.2916, 0.5988], ["Al", 0.1083, 0.5989, 0.4023], ["N", 0.4677, 0.6977, 0.3832], ["N", 0.4851, 0.1307, 0.2939], ["Al", 0.1778, 0.9062, 0.4007], ["N", 0.6151, 0.9135, 0.2275], ["N", 0.0261, 0.2917, 0.4799], ["N", 0.5651, 0.4664, 0.6627], ["N", 0.7782, 0.3645, 0.8918], ["Al", 0.966, 0.6635, 0.8254], ["N", 0.2643, 0.2159, 0.4737], ["N", 0.6033, 0.908, 0.7738], ["Si", 0.569, 0.4409, 0.3993], ["Al", 0.0412, 0.4269, 0.7078], ["N", 0.8009, 0.8179, 0.8121], ["Si", 0.4595, 0.3474, 0.7061], ["N", 0.3126, 0.0841, 0.3785], ["N", 0.6535, 0.7525, 0.3019], ["N", 0.4047, 0.2277, 0.8332], ["Al", 0.3422, 0.5241, 0.4021], ["Si", 0.4239, 0.3889, 0.8235], ["N", 0.6905, 0.614, 0.3977], ["Al", 0.7244, 0.0639, 0.3781], ["N", 0.4041, 0.3997, 0.3806], ["Al", 0.966, 0.6052, 0.7096], ["N", 0.5685, 0.4306, 0.4745], ["N", 0.4141, 0.8351, 0.3057], ["Al", 0.6998, 0.6373, 0.6679], ["N", 0.2526, 0.7876, 0.5764], ["Al", 0.7043, 0.6275, 0.7776], ["Al", 0.7023, 0.7069, 0.8726], ["Al", 0.9669, 0.9855, 0.8059], ["N", 0.0825, 0.168, 0.3808], ["Si", 0.2104, 0.8973, 0.7468], ["N", 0.7168, 0.0552, 0.5001], ["N", 0.1106, 0.6051, 0.2824], ["N", 0.6672, 0.0909, 0.6883], ["N", 0.0814, 0.1226, 0.8521], ["Al", 0.1584, 0.4706, 0.4998], ["N", 0.1168, 0.1851, 0.5771], ["Si", 0.6232, 0.3221, 0.502], ["Al", 0.5, 0.9422, 0.7173], ["N", 0.0612, 0.6018, 0.8613], ["N", 0.3388, 0.5184, 0.4784], ["Al", 0.806, 0.2447, 0.6593], ["N", 0.3195, 0.0944, 0.5764], ["Si", 0.2798, 0.2259, 0.6018], ["Al", 0.5325, 0.8534, 0.8448], ["Al", 0.1866, 0.0821, 0.7026], ["Si", 0.7132, 0.0469, 0.5733], ["Al", 0.0072, 0.8589, 0.5037], ["Al", 0.6511, 0.7541, 0.3784], ["N", 0.2891, 0.413, 0.8512], ["N", 0.0153, 0.0347, 0.6741], ["Al", 0.4119, 0.8305, 0.3895], ["Al", 0.8841, 0.6803, 0.3984], ["Si", 0.7243, 0.8639, 0.7602], ["N", 0.353, 0.7325, 0.8433], ["N", 0.3964, 0.3922, 0.5739], ["N", 0.8677, 0.0434, 0.7575], ["Al", 0.2005, 0.9097, 0.6041], ["Al", 0.2356, 0.7897, 0.3052], ["N", 0.9839, 0.2644, 0.6706], ["N", 0.8078, 0.5399, 0.7854], ["N", 0.3024, 0.5074, 0.6731], ["Si", 0.3068, 0.0834, 0.302], ["N", 0.4033, 0.4159, 0.7557], ["N", 0.8442, 0.663, 0.8837], ["Al", 0.4594, 0.7033, 0.495], ["N", 0.1185, 0.2786, 0.7578], ["N", 0.6396, 0.0305, 0.8846], ["Al", 0.2611, 0.2139, 0.3951], ["Al", 0.7264, 0.0924, 0.7566], ["N", 0.209, 0.5476, 0.7552], ["N", 0.1651, 0.4749, 0.38], ["N", 0.313, 0.235, 0.6693], ["N", 0.7746, 0.9349, 0.4011], ["Al", 0.7004, 0.6285, 0.4777], ["Al", 0.3875, 0.3903, 0.4967], ["Al", 0.7558, 0.9331, 0.2748], ["N", 0.6206, 0.3268, 0.3779], ["N", 0.9278, 0.5455, 0.3801], ["Al", 0.9955, 0.8653, 0.6655], ["Si", 0.269, 0.434, 0.7374], ["N", 0.5512, 0.0217, 0.3995], ["N", 0.4095, 0.8265, 0.4732], ["N", 0.7655, 0.9339, 0.5907], ["Al", 0.928, 0.5541, 0.3025], ["Al", 0.4913, 0.1581, 0.7851], ["Al", 0.97, 0.4383, 0.8842], ["Al", 0.005, 0.8588, 0.298], ["Al", 0.9579, 0.0011, 0.584], ["N", 0.1085, 0.5981, 0.478], ["Si", 0.4921, 0.1346, 0.5699], ["N", 0.5725, 0.4491, 0.2808], ["Al", 0.9466, 0.9865, 0.3729], ["N", 0.5006, 0.1442, 0.4968], ["N", 0.6873, 0.2071, 0.7961], ["Al", 0.8817, 0.6656, 0.5948], ["N", 0.8688, 0.4065, 0.7049], ["Al", 0.5497, 0.9946, 0.2761], ["N", 0.533, 0.0042, 0.584], ["Al", 0.6463, 0.758, 0.5698], ["Al", 0.7292, 0.3612, 0.7516], ["N", 0.3949, 0.7974, 0.6721], ["N", 0.1429, 0.9992, 0.7733], ["Si", 0.5665, 0.4445, 0.5971], ["Al", 0.7717, 0.209, 0.8583], ["N", 0.5956, 0.3154, 0.572], ["Al", 0.8629, 0.2482, 0.3037], ["N", 0.1779, 0.9189, 0.678], ["N", 0.4582, 0.7074, 0.5757], ["N", 0.096, 0.732, 0.7669], ["N", 0.1902, 0.9203, 0.2855], ["N", 0.3426, 0.5243, 0.2815], ["N", 0.8838, 0.6831, 0.4781], ["H", 0.1104, 0.6061, 0.241], ["H", 0.8102, 0.3718, 0.2392], ["H", 0.3408, 0.5228, 0.2401], ["H", 0.5519, 0.8273, 0.2075], ["H", 0.7486, 0.3538, 0.9309], ["H", 0.5696, 0.0476, 0.9036], ["H", 0.8929, 0.6781, 0.9194], ["H", 0.6748, 0.9967, 0.9153]]}, "definitions": "The barrier for holes is the channel's valence edge less the insulator's, and that for electrons is the insulator's conduction edge less the channel's. By our own rule, the glass's valence edge passes over one filled level for every 20 anions, which in oxides usually puts it 0.2 to 0.7 eV under the highest, and with nitrogen can put it further. Its conduction edge passes over up to as many empty levels that are spread over fewer than ten atoms.", "run_times": ["r²SCAN and HSE06 on the channel in our DFT code, 2 runs (3 to 12 atoms): 24 to 45 s each on 16 vCPUs (AMD EPYC, Intel Xeon).", "melt, quench and vibrations of the glass with PET-MAD, 6 runs (124 atoms): 2,650 to 3,877 s each on 4 vCPUs (AMD EPYC).", "r²SCAN relaxation of the glass in our DFT code, 6 runs (124 atoms): 91 to 128 s each on 16 vCPUs (AMD EPYC, Intel Xeon).", "levels of the glass in our DFT code, once with HSE06 and twice with dielectric-dependent PBE0, 6 runs (124 atoms): 91 to 325 s each on 16 vCPUs (AMD EPYC).", "melt and quench of the film with PET-MAD, 16 runs (176 atoms): 1,138 to 3,242 s each on 4 vCPUs (AMD EPYC, Intel Xeon).", "relaxation of the sheet on the film with PET-MAD and D3, 16 runs (212 atoms): 374 to 795 s each on 4 vCPUs (AMD EPYC, Intel Xeon).", "r²SCAN+rVV10 relaxation of the stack in our DFT code, 16 runs (212 atoms): 62 to 147 s each on 16 vCPUs (AMD EPYC, Intel Xeon)."]}